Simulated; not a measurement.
{"formula": "La2PtSe", "space_group": "R-3m", "property": "Bader charges", "method": {"name": "r²SCAN+rVV10, with Bader's analysis of the density", "program": "our DFT code", "known_error": "In our tests on over 100 crystals, our DFT code's and VASP's mean charges of an element differed by 0.01 e in the median, and by about 0.3 e at most, in perchlorates, where our DFT code's match a calculation with all the electrons."}, "notes": ["A Bader charge is not an oxidation state: in a salt it's usually smaller, and in an alloy it also counts how the atoms share the space.", "Our own script averages the atoms' charges, and gives any maximum of the density on a bond between two like atoms of a non-metal or metalloid to those atoms.", "Electrons between the atoms, as in an electride, count as an atom's unless the density has a maximum there.", "The values leave out spin–orbit coupling."], "structure": {"cell": {"a": 4.189, "c": 22.268}, "sites": [["La", "6c", 0, 0, 0.2566], ["Pt", "3a", 0, 0, 0], ["Se", "3b", 0, 0, 0.5]], "relaxed_in": "r²SCAN+rVV10", "starting_structure": "a calculated one from the Alexandria database"}, "values": {"mean_charges_e": {"La": 1.6, "Pt": -1.82, "Se": -1.38}, "mean_basin_volumes_Å3": {"La": 22.6, "Pt": 33.6, "Se": 34.0}}, "ground_state": {"method": "r²SCAN+rVV10", "program": "our DFT code", "energy_above_hull_meV_per_atom": 59, "magnetic_order": "none"}, "notes_on_the_results": {"notes": ["The remaining notes are on the crystal's structure and ground state.", "Spin–orbit coupling takes the ground state's density of states at the Fermi level from 0.47 to 0.33 per eV per atom."]}, "run_times": {"this_property": ["Our DFT code, r²SCAN+rVV10 single point with Bader charges (4 atoms, 2,048 k-points): 35 s on 4 vCPUs (AMD EPYC)."]}}